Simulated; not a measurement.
{"formula": "FeTi3S6", "space_group": "R-3", "property": "relaxed structure and formation energy", "method": {"name": "r²SCAN", "program": "dft", "known_error": "On magnetic metals in our tests, it missed measured formation enthalpies by 0.08 eV per atom and volumes by 2% on average. Its competing phases and elements may have used any of our builds. Put on one zero, their energies agreed within 0.13 meV per atom in nine of ten, but about one magnetic run in fifty ended in another state."}, "notes": ["A learned potential took the relaxation's first steps, and DFT finished it. No distortion of lower symmetry was looked for, except any that an order of spins or orbitals brings, so the crystal may be unstable against one.", "The hull is built from a list of measured and predicted phases of these elements, in the same method. Most of those were relaxed by a learned potential and then loosely by DFT, which in a few left the potential's cell as it was.", "In our tests the cohesive energies of 22 transition metals missed by 0.4 eV per atom on average, and a compound carries its elements' errors in proportion.", "The states at the Fermi level are averaged over about 0.1 eV.", "A label such as Ti1 counts that element's sites, in the structure's order.", "The relaxed crystal is itself among the listed phases, one from the Materials Project.", "Without a U, r²SCAN can turn an insulating sulfide or selenide with moments into a metal, as r²SCAN did GaV₄S₈ in our tests, though most such metals had no gap in HSE06 either.", "r²SCAN can give a metal moments that are too large, or that the real one lacks, and can choose the wrong order."], "caution": "Some of these results are doubtful; see the notes after them.", "structure": {"cell": {"a": 5.967, "c": 17.126}, "sites": [["Fe", "3a", 0, 0, 0], ["Ti", "3b", 0, 0, 0.5], ["Ti", "6c", 0, 0, 0.1671], ["S", "18f", 0.0018, 0.3342, 0.0834]], "relaxed_in": "r²SCAN", "before_relaxation": {"source": "a calculated one from the Alexandria database", "space_group": "R-3", "cell": {"a": 5.823, "c": 16.694}, "sites": [["Fe", "3a", 0, 0, 0], ["Ti", "3b", 0, 0, 0.5], ["Ti", "6c", 0, 0, 0.1703], ["S", "18f", 0.0032, 0.3278, 0.0783]]}}, "values": {"formation_energy_eV_per_atom": -1.397, "energy_above_hull_meV_per_atom": 0, "cohesive_energy_eV_per_atom": 5.04, "band_gap_eV": 0.0, "states_at_fermi_level_per_eV_per_atom": 0.35, "unenhanced_sommerfeld_coefficient_mJ_per_K2_per_mol_of_atoms": 0.84, "density_g_per_cm3": 3.7, "volume_Å3_per_atom": 17.6, "magnetic_order": "ferrimagnetic", "kind_of_order_is_decided_in_this_method": true, "net_moment_μB_per_formula_unit": 2.24, "dimensions_of_bonding": 3, "is_polar": false, "nearest_neighbours_Å": {"Ti–S": 2.44, "Fe–S": 2.45}, "neighbours": {"Fe": "6 S at 2.45 Å and 2 Ti at 2.86 Å [FeS₆ octahedron]", "Ti1": "6 S at 2.44 Å [TiS₆ octahedron]", "Ti2": "6 S at 2.45 Å and 1 Fe at 2.86 Å [TiS₆ octahedron]", "S": "3 Ti (1 at 2.44 and 2 at 2.45 Å) and 1 Fe at 2.45 Å"}, "shortest_distances_of_other_pairs_Å": {"Ti–Ti": 3.44}, "lowest_mixture_of_other_formulas": [{"formula": "FeTi4S8", "space_group": "C2/m", "share_of_atoms": 0.65, "formation_energy_eV_per_atom": -1.423, "structure_is_from": "the Materials Project"}, {"formula": "Ti2S3", "space_group": "Cc", "share_of_atoms": 0.25, "formation_energy_eV_per_atom": -1.641, "structure_is_by_analogy": true}, {"formula": "FeS", "space_group": "P4/nmm", "share_of_atoms": 0.1, "formation_energy_eV_per_atom": -0.55, "structure_is_from": "the Materials Project"}], "energy_above_that_mixture_meV_per_atom": -7}, "measured": ["Measured on Fe0.3333TiS2 (alloy): Sommerfeld coefficient 9 mJ/(K²·mol of atoms).", "Measured on FeTi3S6 (phase not stated): saturation moment per atom 0.21 μB (saturation moment, per intercalated metal atom)."], "notes_on_the_results": {"notes": ["Through its 6 S, Fe shares faces with 2 Ti, and corners with 12 Ti. Through its 6 S, Ti1 shares edges with 6 Ti, and corners with 6 Fe. Through its 6 S, Ti2 shares a face with 1 Fe, edges with 6 Ti, and corners with 3 Fe.", "The formation energy is relative to ferromagnetic bcc Fe, ω-Ti (lower in r²SCAN than its usual form) and orthorhombic S₈.", "Learned potentials relaxed some other structures of this formula and put them higher, and DFT didn't calculate them, so one may still be lower. The nearest is in space group P-31c, and is estimated to lie about 50 meV per atom higher."]}, "run_times": {"relaxation_and_ground_state": ["The learned potential PET-OMat, first guess at the structure, which DFT may not use (10 atoms): 10 s on 4 vCPUs (AMD EPYC).", "r²SCAN single point, 2 runs (10 atoms, spin-polarised): 16 s (100 k-points, light settings) and 30 s (4×4×4 k-mesh) on 4 vCPUs (AMD EPYC).", "r²SCAN single point, 2 runs (spin-polarised, light settings): 17 s (10 atoms, 320 k-points) and 17 s (20 atoms, 196 k-points) on 16 vCPUs (AMD EPYC).", "r²SCAN relaxation, 3 runs (spin-polarised): from 17 s (10 atoms, 245 k-points, 7 steps) to 3.1 min (40 atoms, 60 k-points, 5 steps) on 16 vCPUs (AMD EPYC), summing to 4.8 min.", "r²SCAN single point (10 atoms, 320 k-points, light settings): 12 s on 4 vCPUs (AMD EPYC).", "r²SCAN single point, 13 runs (spin-polarised): from 8 s (10 atoms, 320 k-points, light settings) to 12 min (40 atoms, 256 k-points) on 16 vCPUs (AMD EPYC), summing to 23 min.", "r²SCAN single point with band energies, 2 runs (10 atoms, 1,024 k-points, spin-polarised): 25 s (bands at 47 k-points) and 26 s (bands at 246 k-points) on 16 vCPUs (AMD EPYC).", "Together these used 8.0 vCPU-hours."]}}